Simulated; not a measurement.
{"formula": "Ba4B2ON4", "space_group": "Cmce", "property": "point defect", "of": {"defect": "Eu on Ba's site", "site": ["Ba", "8f", 0, 0.1936, 0.3065]}, "method": {"name": "r²SCAN supercell at one k-point, searched from several starting structures in PBEsol, relaxed in VASP, given its energies by single points in our DFT code, corrected for its size, and set against HSE06's band edges", "program": "VASP 6.6.1 for the supercells' structures, with our DFT code for their energies, our DFT code for the band edges and the permittivity, and pydefect 0.10.1 for the correction", "known_error": "Levels of a 4f shell weren't checked against measurement, but in r²SCAN Eu's lay 1.1 and 2.9 eV nearer the valence band, in two crystals, than an empirical model of spectra puts them; formation energies were 0.5 eV off for Schottky and Frenkel pairs, nearly all in halides, and a like calculation of neutral oxygen vacancies was 0.8 eV off. All those tests but the oxygen vacancies' had VASP's energies for the supercells, and not our DFT code's. The cells weren't relaxed again in our DFT code, which would usually change the energies only slightly. A capture's relaxation and emission peak are more sensitive to that."}, "notes": ["The remaining notes are on the crystal's structure and ground state.", "The gap in r²SCAN is typically 20 to 30% too narrow, by our tests."], "caution": "Some of these results are doubtful; see the notes after them.", "values": {"host_band_gap_eV": 4.0, "stable_charges": [2, 1, 0, -1], "further_charges_may_be_stable": true, "transition_levels": [{"charges": "+2/+1", "above_valence_band_eV": 0.23, "below_conduction_band_eV": 3.77}, {"charges": "+1/0", "above_valence_band_eV": 1.75, "below_conduction_band_eV": 2.25}, {"charges": "0/-1", "above_valence_band_eV": 3.83, "below_conduction_band_eV": 0.17}], "formation_energy_with_fermi_level_at_valence_band_top_eV": {"+2": -1.59, "+1": -1.36, "0": 0.39, "-1": 4.22}, "formation_energy_with_fermi_level_in_mid_gap_eV": 0.39, "growth_for_these_energies": {"favours_the_defect": "most", "chemical_potentials_from_elements_at_0_K_eV": {"Eu": -0.56, "Ba": -0.04}, "in_equilibrium_with": ["solid Ba₃B₂N₄ from the Materials Project", "solid EuO from the Materials Project"]}, "unpaired_electrons": {"+2": 5, "+1": 6, "0": 7, "-1": 8}, "capture_of_a_carrier": {"charge_before": 1, "captures": "electron", "zero_phonon_line_eV": 2.25, "relaxation_energy_eV": null, "mean_phonon_energy_meV": null, "huang_rhys_factor": null, "classical_barrier_to_nonradiative_capture_eV": null, "emission_peak_if_radiative_eV": null, "emission_width_at_300_K_eV": null}}, "structure": {"cell": {"a": 15.813, "b": 7.295, "c": 7.323}, "sites": [["Ba", "8d", 0.1741, 0, 0], ["Ba", "8f", 0, 0.1936, 0.3065], ["B", "8d", 0.3623, 0, 0], ["O", "4a", 0, 0, 0], ["N", "16g", 0.1342, 0.13, 0.6289]], "relaxed_in": "r²SCAN", "starting_structure": "a measured one from the Crystallography Open Database"}, "ground_state": {"method": "r²SCAN", "program": "our DFT code", "energy_above_hull_meV_per_atom": 0, "magnetic_order": "none"}, "notes_on_the_results": {"notes": ["Charges from +3 to −1 were calculated, in a supercell of 66 atoms whose images lie 10.3 Å apart. There, at one mean-value k-point, away from Γ, VASP relaxed 23 defect structures with PBEsol, and then, with r²SCAN, the best at each charge that the defect held. A relaxation stops, often at its first step in the second functional, once it is predicted to gain under 4 meV more in the first or 8 meV in the second, and that gain is counted. One that runs out of steps may have up to 50 meV left. The size correction (after Kumagai and Oba) uses a static permittivity of 16.3 to 18.0 by axis. Of two sites it is on the one that is lowest at a charge of +1, by 0.70 eV in PBEsol. Its other charges were started only there, and on another site its levels may differ.", "Aligned by the mean electrostatic potential, HSE06's valence-band top lies 0.53 eV below r²SCAN's, and its conduction-band bottom 0.27 eV above r²SCAN's, whose gap is 3.20 eV with the supercell's settings. Unless it is said below, a deep level stays put while those edges move, so its depth changes by that edge's shift.", "The formation energies and levels are from single points in our DFT code with r²SCAN, at the same k-point, on the structures that VASP relaxed: the perfect cell's and the defect's at charges of +3, +2, +1, 0 and −1. The elements' energies are our DFT code's too, as the chemical potentials are. The structures, the spins, the orbitals that decide which states count and the relaxation that follows a capture are VASP's. So are r²SCAN's own gap and band edges above, and the energy by which the perfect crystal traps a carrier, which therefore compares only roughly with the energies here.", "At a charge of +1, with six unpaired electrons and 95% of the atoms' spin on one Eu, it has 2 O at 2.32 Å, 4 N at 2.47 to 2.94 Å and 2 B at 2.95 Å, where Ba had 2 O at 2.65 Å, 6 N at 2.80 to 3.21 Å and 2 B at 2.96 Å (of which 2 N are now 3.52 to 3.72 Å away), and one N atom has moved 0.7 Å towards the defect's site. At a charge of 0, with seven unpaired electrons and 98% of the atoms' spin on one Eu, it has 2 O at 2.51 Å, 6 N at 2.59 to 3.31 Å and 2 B at 2.94 Å, where Ba had 2 O at 2.65 Å, 6 N at 2.80 to 3.21 Å and 2 B at 2.96 Å. At a charge of +2, with five unpaired electrons and 84% of the atoms' spin on one Eu, it has 2 O at 2.30 Å, 4 N at 2.44 to 2.87 Å and 2 B at 2.95 Å, where Ba had 2 O at 2.65 Å, 6 N at 2.80 to 3.21 Å and 2 B at 2.96 Å (of which 2 N are now 3.57 to 3.79 Å away), and one N atom has moved 0.8 Å towards the defect's site. At a charge of −1, with eight unpaired electrons and 93% of the atoms' spin on one Eu, it has 2 O at 2.50 to 2.53 Å, 4 N at 2.64 to 3.02 Å and 2 B at 2.96 Å, where Ba had 2 O at 2.65 Å, 6 N at 2.80 to 3.21 Å and 2 B at 2.96 Å (of which 2 N are now 3.60 to 3.66 Å away).", "At a charge of +1 the defect can capture an electron from the conduction-band bottom, which frees 2.25 eV. The energy that the atoms then give to phonons is uncertain, since before they move the captured carrier may lie partly in a band, so it isn't given, and nor is what follows from it. Any error in HSE06's gap passes into these energies. Transitions within Eu's own d or f shells weren't calculated. The electron is taken from its band's edge, though by this method it first traps itself in this crystal, by at least 0.18 eV, which would lower the zero-phonon line by as much.", "Where Eu has a partly filled d or f shell, its levels are less sure, since r²SCAN misplaces such a shell. At a charge of +3 a state with six unpaired electrons lay lowest in PBEsol, but had some of its charge in a band. So the one that was kept, with four unpaired electrons, may be an excited state, and that charge more stable than it seems. Spin–orbit coupling is left out, though it is strong in the f shell of Eu. That near the valence-band top, and at so high a charge, (+2/+1) may not lie in the gap at all, given the error of the correction for the cell's size.", "With the Fermi level at the valence-band top, the formation energy is −0.36 eV at a charge of +3. By these runs that charge is never stable, and in a larger cell the defect may not keep it.", "N₂ and O₂ are taken as no richer than at 1000 K and 1 bar, and all else is at 0 K. With the Fermi level less than 1.36 eV above the valence-band top its energy is below zero, so it would form until it had pushed the Fermi level back.", "The level (+2/+1) lies inside r²SCAN's own valence band, and would leave the gap if it moved with that edge to HSE06's. The level (0/−1) lies inside r²SCAN's own conduction band, and would leave the gap if it moved with that edge to HSE06's. By this method, the last hole at a charge of +2 is bound hardly more deeply, if at all, than one that traps itself in the perfect crystal, which gains 0.25 eV with its self-interaction avoided. So it may belong or pass to the host, and that charge may not be stable. By this method, the last electron at a charge of −1 is bound hardly more deeply, if at all, than one that traps itself in the perfect crystal, which gains at least 0.18 eV with its self-interaction avoided. So it may belong or pass to the host, and that charge may not be stable. Each charge's spin was set by Hund's rule. Only the nearest neighbours are listed, so longer bonds may be left out. HSE06 often makes so wide a gap too narrow, by a few tenths of an eV or, in the widest, by over 2 eV, so levels may lie further from one edge or both than is given, and one just inside the true gap may be missed. The edges' error also passes into the formation energies of charged states, and of those with a shallow or localised carrier."]}, "run_times": {"this_property": ["Our DFT code, r²SCAN single point (22 atoms, 36 k-points): 8 s on 4 vCPUs (AMD EPYC).", "Our DFT code, HSE06 single point with band energies, 2 runs (22 atoms, 3×3×3 k-mesh): 55 s (bands at 1 k-point) and 2.9 min (bands at 2 k-points) on 16 vCPUs.", "Our DFT code, r²SCAN single point with band energies (22 atoms, 48 k-points, bands at 4 k-points): 15 s on 4 vCPUs (AMD EPYC).", "Our DFT code, r²SCAN DFPT Γ-point phonons, permittivity and Born charges with their ground state (22 atoms, 36 k-points, further k-points of its own for the field's response): 55 s on 16 vCPUs (AMD EPYC).", "pydefect, finite-size charge corrections, 26 runs: 2 to 4 s each on 4 vCPUs, summing to 65 s.", "Our DFT code, r²SCAN single point, 6 runs (66 atoms, 1 k-point): from 30 s to 3.5 min (spin-polarised, charged cell) on 4 vCPUs (Intel Xeon), summing to 14 min.", "Its runs, timed or not, include those on the perfect crystal, and any on an element, but not those behind its hull of competing phases."]}}